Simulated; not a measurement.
{"step": "AlCl2F* → AlClF* + Cl*", "face": "NiAl(100)", "about": "Part of a network of reactions for the thermal atomic layer deposition of NiAl on itself. The slab was cut from the crystal at rev-vdW-DF2's lattice (a = 2.881 Å), and is 8.6 Å thick, with its lowest 57% of atoms held and Al outermost. In rev-vdW-DF2 its surface energy is 26% above that of the lowest face that was tried, (110), at chemical potentials midway between those of the film's equilibria with its two neighbouring solids. In rev-vdW-DF2's tests of this slab with Cl, CO and an adatom, a finer k-mesh than the energies' moved an energy of adsorption by up to 0.02 eV (1.4%), a wider cell (where the site was the same) by 0.007 eV (0.4%), and more held layers by 0.03 eV (1.9%), where the percentages are of those energies' mean size.", "method": "Plane-wave PAW DFT in our DFT code. rev-vdW-DF2 made the structures and vibrations, from starts that learned potentials proposed, and r²SCAN+rVV10, optB88-vdW and RPBE are single points on those structures. optB88-vdW is close kin to rev-vdW-DF2, so their agreement shows little, and RPBE has no dispersion, so it binds large fragments too weakly. A star marks what is adsorbed. Each fragment is alone in its cell on a clean face, where a film that grows is crowded and rough. Energies are electronic, with no zero-point energy unless they say so. The slab is Al48Ni36, with its lowest 48 atoms held, in a cell of 1.00 nm² by 25 Å, with a dipole correction. Its k-mesh is 2×2 shifted for structures and 3×3 shifted for energies, which are extrapolated from a Gaussian smearing of 0.2 eV. Each energy had a search for lower electronic states. rev-vdW-DF2's also tested for a magnet, and the other methods have spin only where it found one. Wavenumbers are with the slab held still, so by the reduced mass the stretch of a bond to one of its atoms is too low, by up to about half where that atom is much the lighter. Reactants and products are each at their lowest found, and apart, from runs that aren't among those timed here. Free molecules and solids were relaxed in rev-vdW-DF2 too, in cells and meshes of their own, and each method has one cutoff for them and the slab. Atoms count as bonded within 1.22 times the sum of their covalent radii plus 0.1 Å, and hollows of different stacking aren't told apart.", "search": "The learned potential PET-MAD began 18 scans and 40 guesses with the bonds half made, and refined the lowest, which it also tried at 24 other places. Another learned potential climbed from 32 copies of the lowest tops. DFT tried 4 of the lowest paths, and a lower one may exist. Moves between sites and conformers are taken to be faster than the step. One calculator jumped between all these structures, which is the likely cause of any warning on its trajectory's energy.", "known_errors": ["Against 15 barriers of small molecules on Ru, Rh, Ir and NiAl, derived from measurements (three are those of functionals that match molecular beams, one of them RPBE), the mean absolute error was 0.41 eV (46% of the mean size) in rev-vdW-DF2, 0.50 (55%) in r²SCAN+rVV10, 0.35 (39%) in optB88-vdW and 0.16 (18%) in RPBE. On average rev-vdW-DF2 put the 7 from the gas 0.56 eV (77%) too low, the 5 splittings on the surface 0.29 eV (31%) too low and the 3 recombinations 0.28 eV (22%) too high. In rev-vdW-DF2, 29 differences between them of over 0.2 eV (0.87 on average) were 58% off, and 86% had the right sign. So rev-vdW-DF2 missed our pass mark (0.2 eV and 25%, with differences under 50% off and 85% right in sign). RPBE met it. Trends between faces are barely tested. No measured case had a halogen, a precursor or a large ligand, or was on Mo or a silicide.", "In all 26 whole reactions that were checked against tabulated enthalpies (of metal halides, carbonyls and RuO₄), all four methods put the way from the gaseous precursor to the film too far uphill, by a mean 1.6 to 1.9 eV a molecule (47% to 57% of the mean size). Their spread doesn't show this error, and how it's shared among the steps is unknown.", "A random 162 steps were searched again on PET-MAD alone, about three times as hard and from another seed. In rev-vdW-DF2 its top was over 0.1 eV lower (about 14% of a typical barrier) in 24, and that much higher in 11. Only 10 of the lower ones were converged saddles that lead to the products, and those were at most 0.5 eV lower.", "As a test of the program alone, VASP made r²SCAN+rVV10 single points on the same structures for 1099 steps of smaller fragments without spin. Its barriers differed from our DFT code's by a mean 0.004 eV (0.6% of their mean size), and by at most 0.03."], "outcome": "The top is a saddle that was converged on DFT's forces, with a negative curvature along its mode. DFT relaxations from its two sides gave the structures before and after it. Those could stop at 0.05 eV/Å, so either may be a shelf and no true minimum.", "top_above_the_reactants_eV": {"rev-vdW-DF2": 0.24, "r²SCAN+rVV10": 0.3, "optB88-vdW": 0.23, "RPBE": 0.21, "range": "0.09 eV, 37% of their mean size (0.07 eV without RPBE)"}, "top_above_the_free_molecule_eV": {"rev-vdW-DF2": -2.5, "r²SCAN+rVV10": -2.69, "optB88-vdW": -2.59, "RPBE": -1.77, "range": "0.92 eV, 39% of their mean size (0.19 eV without RPBE)", "signs": "agree"}, "reaction_energy_eV": {"rev-vdW-DF2": -0.02, "r²SCAN+rVV10": -0.03, "optB88-vdW": 0.01, "RPBE": -0.08, "range": "0.09 eV, of values near zero (0.04 eV without RPBE)", "signs": "too near zero to tell"}, "rates": {"about": "By transition-state theory, at kT/h over the highest in free energy of the top and the two sides, with no tunnelling, diffusion or count of equivalent paths. Where two fragments meet, a constant is per site, and is to be multiplied by both coverages. The adsorbate's atoms vibrate harmonically on a rigid slab, with imaginary modes and those under 50 cm⁻¹ raised to that, which understates the entropy of what is loosely bound.", "°C": [200, 300, 400], "forward": {"rev-vdW-DF2_zero_point_change_to_the_top_eV": -0.02, "rev-vdW-DF2_prefactor_over_the_top_at_300_°C_per_s": "8.7e+12", "log10_rate_constant_per_s": {"rev-vdW-DF2": [10.5, 11.0, 11.3], "r²SCAN+rVV10": [9.9, 10.4, 10.8], "optB88-vdW": [10.6, 11.0, 11.3], "RPBE": [10.8, 11.2, 11.5], "range": [0.9, 0.8, 0.7], "range_without_RPBE": [0.7, 0.6, 0.5]}}, "backward": {"rev-vdW-DF2_zero_point_change_to_the_top_eV": 0.0, "rev-vdW-DF2_prefactor_over_the_top_at_300_°C_per_s": "3.8e+12", "log10_rate_constant_per_s": {"rev-vdW-DF2": [9.8, 10.3, 10.6], "r²SCAN+rVV10": [9.1, 9.7, 10.1], "optB88-vdW": [10.2, 10.6, 10.9], "RPBE": [9.5, 10.0, 10.4], "range": [1.1, 0.9, 0.8], "range_without_RPBE": [1.1, 0.9, 0.8]}}, "from_the_gas": {"about": "Of an ideal gas that is trapped at every collision, and then either leaves or takes this step, on 15 sites a nm².", "collisions_per_site_and_s_at_10_Pa": [7500.0, 6800.0, 6300.0], "log10_chance_per_collision": {"rev-vdW-DF2": [0.0, 0.0, 0.0], "r²SCAN+rVV10": [0.0, 0.0, 0.0], "optB88-vdW": [0.0, 0.0, 0.0], "RPBE": [0.0, 0.0, 0.0], "range": [0.0, 0.0, 0.0], "range_without_RPBE": [0.0, 0.0, 0.0]}}}, "in_rev-vdW-DF2": {"apart": {"AlCl2F*": "Al to 2 Al; Cl to 1 Al; F to 1 Al", "AlClF*": "Al to 4 Al; F to 1 Al", "Cl*": "Cl to 2 Al"}, "along_the_path": {"before": {"eV_against_the_top_on_the_structures_mesh": -0.25, "parting_Al1–Cl3_Å": 2.38, "bonded": "Al to 2 Al; Cl to 1 Al; F to 1 Al"}, "top": {"eV_against_the_top_on_the_structures_mesh": 0.0, "parting_Al1–Cl3_Å": 3.33, "bonded": "Al to 2 Al; Cl to 1 Al; F to 1 Al"}, "after": {"eV_against_the_top_on_the_structures_mesh": -0.15, "parting_Al1–Cl3_Å": 4.56, "bonded": "Al to 4 Al; Cl to 1 Al; F to 1 Al"}}, "at_the_top": {"bonds_to_the_slab_Å": {"Al1–Al(s)": [2.5, 3.06], "Cl3–Al(s)": [2.21], "F4–Al(s)": [1.86]}, "own_bonds_Å": {"Al1–Cl2": 2.1, "Al1–F4": 1.85}, "bader_charge_e": -1.6, "bader_charges_e": {"Al1": 1.01, "Cl2": -0.8, "Cl3": -0.84, "F4": -0.97}, "work_function_eV": {"clean": 4.22, "with_it": 4.96}, "largest_move_of_a_slab_atom_Å": 0.12, "wavenumbers_cm-1": "74i 46 56 57 77 135 149 184 277 364 436 552", "structure_Å": "Al1 0.00 0.00 2.26; Cl2 -0.18 -0.40 4.32; Cl3 2.32 2.38 2.30; F4 -1.26 1.29 1.85; Al(s) -1.40 1.53 0.01; Al(s) 1.03 -0.15 -0.02; Al(s) 2.53 2.31 0.11"}}, "notes": ["No barrier was sought between the gas and its adsorbed state."], "run_times": ["a search for a fragment's poses with the learned potential PET-MAD (88 atoms): 348 s on 16 vCPUs (AMD EPYC).", "a search for a step's saddles with the learned potential PET-MAD (88 atoms): 463 s on 16 vCPUs (Intel Xeon).", "rev-vdW-DF2 search for a saddle and its ends in our DFT code, with the learned potential PET-MAD choosing the steps, 2 runs (88 atoms): 434 to 579 s each on 16 vCPUs (Intel Xeon).", "rev-vdW-DF2 relaxation of a slab in our DFT code (84 atoms): 53 s on 16 vCPUs (Intel Xeon).", "rev-vdW-DF2 single point on a slab in our DFT code, with a search for lower electronic states, 3 runs (84 to 88 atoms): 25 to 516 s each on 16 vCPUs (AMD EPYC, Intel Xeon).", "r²SCAN+rVV10 single point on a slab in our DFT code, with a search for lower electronic states, 2 runs (84 to 88 atoms): 159 to 214 s each on 16 vCPUs (Intel Xeon).", "optB88-vdW single point on a slab in our DFT code, with a search for lower electronic states, 2 runs (84 to 88 atoms): 36 to 37 s each on 16 vCPUs (AMD EPYC).", "RPBE single point on a slab in our DFT code, with a search for lower electronic states, 2 runs (84 to 88 atoms): 46 to 58 s each on 16 vCPUs (AMD EPYC, Intel Xeon).", "searches for saddles and their ends with a learned potential, and not DFT (88 atoms): 19 s on one shared H100.", "rev-vdW-DF2 force constants of an adsorbate by finite differences in our DFT code (88 atoms): 550 s on 16 vCPUs (Intel Xeon)."]}